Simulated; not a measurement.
{"material": "amorphous SiO₂/largely crystalline HfO₂ with an oxide layer of 75% Dy and 25% Ta", "family": "dipole layers between amorphous silica and largely crystalline hafnia", "design": {"dopant": "Dy", "codopant": "Ta", "share": 25}, "added_cations_1e14_per_cm2": {"Dy": 5.44, "Ta": 1.81}, "method": "Learned potentials made this structure. NEP89 quenched the two films, and PET-MAD relaxed them, and then, with every mass set to 25 u, melted the middle of the stack at 5000 K, held it at 3200 K for 4.5 ps, cooled it to 1400 K in 9 ps and then to 100 K, and relaxed it. r²SCAN in our DFT code at 500 eV (PAW, Γ point, dipole correction) then relaxed it for up to 12 steps, towards 0.12 eV/Å. Atoms tagged 0 stayed where the potentials put them, and those tagged 2 moved as one body. The undoped stacks' and crystalline oxides' values were calculated beforehand in our DFT code, with the same PAW files. A threshold shift is the vacuum step of a blank, which is the same stack with a layer of HfO₂, less this stack's. The learned potential is poor for open 4f shells, so it melted Y in place of Dy, and only the DFT relaxation tells the two apart. There Dy is trivalent, with its 4f electrons held in the core, so their levels are left out of the gap.", "check_against_measurements": "This method missed its check: for six elements, differences between mean shifts were 0.32 V off, where 0.25 was allowed and predicting no change gives 0.44. That supports a large change's direction, and not its size. The other quantities are unchecked. Measured with Dy alone, in other stacks: about −0.25 V from a 1 nm cap, of which an unknown share reached the interface (Van Elshocht et al., Journal of Vacuum Science and Technology B 27, 209, 2009).", "limits": "There is no silicon channel, gate metal or fixed charge, and the layer was put at the interface by hand. The potentials have no explicit long-range electrostatics. PET-MAD's energies favour large dipoles more than r²SCAN's do, so it probably exaggerates differences between layers. The slab's free faces can set its gap. The melt's height is fixed by an assumed volume for each oxide, which the added thickness mostly repeats.", "note": "This is one small glass. Its step scatters from glass to glass by 0.6 to 1.2 V, depending on the layer, so only the mean of many is a prediction. A state's shares are as our DFT code divides it among the atoms, and another division would give other shares.", "caution": "Some of these results are doubtful; see the notes after them.", "zero_of_the_shifts": "The blank only adds HfO₂ to HfO₂, which should shift nothing, yet its vacuum step lies 0.26 ± 0.05 V from that of the stack with no layer, for an unknown cause. So the zero of these shifts is unsure by about that much, and those from the blank were mostly more negative than the measured ones.", "threshold_shift_of_all_cells_V": {"mean": -0.302, "standard_error": 0.072, "cells": 127, "mean_from_the_stack_with_no_layer": -0.039}, "r2SCAN": {"vacuum_step_hafnia_less_silica_eV": -0.734, "slab_gap_eV": 4.083, "highest_filled_state_shares": {"Si": 0.0, "O": 0.96, "Hf": 0.04, "Dy": 0.0, "Ta": 0.0}, "lowest_empty_state_shares": {"Si": 0.02, "O": 0.39, "Hf": 0.05, "Dy": 0.07, "Ta": 0.47}, "threshold_shift_V": -0.658, "largest_force_left_eV_per_angstrom": 0.051, "dopants": {"Dy": {"effective_coordination_number": 5.39, "oxygen_bond_angstrom": 2.276, "share_of_its_oxygens_on_Si": 0.52, "share_of_its_oxygens_on_Hf": 0.45}, "Ta": {"effective_coordination_number": 4.97, "oxygen_bond_angstrom": 1.941, "share_of_its_oxygens_on_Si": 0.45, "share_of_its_oxygens_on_Hf": 0.27}}, "Si_O_Si_bridges": 39, "oxygens_on_one_Si": 17, "O_O_bonds": 0}, "structure_from_the_learned_potentials": {"cell_angstrom": [10.5, 10.5, 29.0], "elements": "Si O O O O O O O O O Si Si O Si O O O O O Si O O Si Si Si O O Si O O O O O Si Si Si Si O O O Si O Si O O Si O Si O O O O O O O Si Si O O Si O Si Si O O Si O O O O O Si Hf Hf O Hf Hf O O O Hf O Hf O O O O O O O O O O O Hf Hf O O O O O O O O O O O Hf O O O Hf O Hf Hf O Hf O O Hf O Hf Hf O O Hf O O Hf O O Hf Hf O Hf O O O Hf O Hf O O Hf O O O O O O O O Dy O O Dy Ta Dy O O Ta O O Dy Dy Dy", "tags": "0100100000001111101000011001101000111101010101101010101100100110000111101112121222122222222111221122211212211212121112121222111221112121111212211111111111111111111111", "positions_angstrom": [[1.001, 0.464, 6.077], [0.573, 9.006, 9.708], [0.733, 9.462, 5.451], [10.414, 1.648, 5.736], [2.109, 9.979, 12.384], [9.079, 9.995, 8.415], [3.467, 5.588, 7.29], [7.79, 6.24, 5.089], [2.524, 7.428, 5.464], [0.857, 7.606, 7.402], [3.625, 1.691, 6.541], [9.263, 5.832, 5.672], [6.646, 6.146, 11.964], [6.508, 1.08, 13.832], [10.458, 0.005, 15.116], [4.585, 5.148, 14.172], [6.284, 1.461, 12.237], [1.061, 4.887, 7.639], [8.92, 8.163, 14.599], [0.24, 6.236, 8.032], [2.949, 3.075, 7.028], [9.174, 3.035, 7.769], [0.988, 7.881, 5.8], [6.21, 2.202, 10.83], [3.834, 4.115, 10.93], [4.939, 6.402, 5.141], [7.831, 2.153, 5.711], [7.22, 4.812, 11.24], [0.136, 6.415, 9.621], [4.55, 7.909, 7.222], [4.926, 1.645, 10.021], [6.599, 3.22, 7.769], [0.977, 0.293, 7.683], [2.572, 4.368, 7.902], [0.474, 1.533, 14.781], [0.108, 10.395, 9.021], [0.197, 7.723, 10.62], [7.138, 9.126, 10.291], [10.41, 6.859, 5.08], [5.378, 8.343, 11.947], [3.802, 6.824, 6.256], [7.58, 2.283, 9.97], [9.294, 2.764, 6.145], [7.79, 4.76, 9.678], [5.089, 1.95, 5.873], [5.565, 8.54, 10.402], [3.1, 4.093, 9.462], [7.906, 3.385, 8.746], [3.215, 3.04, 11.963], [3.947, 0.714, 7.774], [5.077, 0.812, 14.644], [9.305, 6.053, 7.296], [0.306, 1.049, 10.12], [6.349, 5.993, 7.251], [8.16, 4.058, 12.254], [10.36, 8.889, 15.074], [7.565, 9.588, 8.745], [6.233, 4.165, 5.314], [3.286, 7.65, 13.36], [6.339, 5.727, 5.645], [6.504, 0.295, 8.519], [4.953, 0.426, 8.954], [1.955, 8.451, 12.822], [2.498, 0.951, 5.63], [7.126, 8.416, 7.726], [6.422, 2.822, 6.182], [9.533, 4.225, 5.42], [5.677, 3.815, 11.004], [5.581, 7.177, 9.526], [3.924, 5.615, 11.494], [4.529, 9.576, 9.734], [5.906, 7.376, 7.956], [1.826, 0.836, 19.731], [8.826, 0.754, 19.8], [10.362, 2.604, 15.825], [8.808, 6.983, 23.492], [5.449, 5.938, 19.92], [1.804, 8.237, 21.907], [1.827, 4.649, 18.299], [1.807, 0.262, 22.102], [3.557, 9.649, 22.391], [5.306, 8.237, 21.909], [7.07, 3.218, 18.687], [0.06, 5.833, 23.915], [3.556, 3.026, 23.862], [8.807, 5.51, 22.106], [0.057, 8.273, 23.864], [5.305, 2.986, 21.906], [7.053, 3.025, 23.862], [7.056, 8.275, 23.867], [3.558, 0.586, 23.916], [1.781, 9.928, 18.196], [3.58, 4.971, 20.22], [8.633, 7.124, 18.023], [3.557, 4.398, 22.391], [0.057, 9.648, 22.394], [2.027, 2.062, 18.062], [5.336, 2.21, 18.27], [0.057, 3.024, 23.86], [7.056, 0.586, 23.92], [1.807, 2.988, 21.906], [4.07, 8.407, 16.301], [0.007, 4.655, 20.275], [3.558, 5.835, 23.918], [2.204, 7.438, 18.711], [8.806, 8.237, 21.909], [5.309, 0.261, 22.102], [5.623, 9.242, 15.376], [7.096, 10.07, 13.883], [5.306, 5.512, 22.102], [5.391, 9.98, 18.22], [7.056, 9.648, 22.396], [0.158, 9.887, 20.264], [1.808, 6.982, 23.489], [5.282, 0.811, 19.82], [7.044, 4.593, 20.288], [7.037, 8.632, 18.656], [8.806, 0.261, 22.106], [6.931, 5.862, 16.055], [5.307, 1.733, 23.489], [5.439, 4.77, 18.289], [8.807, 1.733, 23.491], [5.306, 6.983, 23.492], [7.055, 5.836, 23.916], [3.558, 1.929, 20.04], [3.575, 8.85, 18.276], [7.053, 1.85, 20.17], [0.057, 0.585, 23.916], [1.808, 1.734, 23.489], [7.144, 7.089, 20.021], [10.463, 7.086, 19.813], [1.661, 5.844, 19.841], [7.055, 4.398, 22.391], [2.062, 1.695, 14.46], [0.058, 4.398, 22.39], [3.598, 9.873, 20.16], [8.534, 1.94, 18.15], [5.044, 7.371, 18.566], [0.181, 8.648, 18.578], [1.81, 5.512, 22.099], [8.818, 5.854, 19.753], [3.553, 8.276, 23.861], [8.806, 2.987, 21.907], [3.516, 3.353, 18.414], [10.436, 8.224, 16.546], [3.825, 3.826, 16.418], [9.352, 7.884, 11.465], [8.846, 9.671, 18.504], [6.986, 9.892, 20.268], [0.058, 1.822, 19.787], [7.207, 2.319, 14.546], [1.449, 7.488, 11.62], [4.843, 5.902, 16.405], [0.968, 8.31, 14.092], [7.036, 8.584, 16.554], [1.45, 1.422, 11.907], [8.485, 6.851, 16.125], [8.901, 3.585, 14.254], [10.312, 2.006, 13.334], [5.879, 7.601, 14.272], [4.754, 6.576, 12.955], [9.447, 5.476, 15.388], [8.671, 4.528, 18.272], [3.876, 2.818, 14.561], [7.668, 8.238, 12.66], [0.016, 3.176, 18.02]]}, "structure_after_r2SCAN": {"cell_angstrom": [10.5, 10.5, 29.0], "elements": "Si O O O O O O O O O Si Si O Si O O O O O Si O O Si Si Si O O Si O O O O O Si Si Si Si O O O Si O Si O O Si O Si O O O O O O O Si Si O O Si O Si Si O O Si O O O O O Si Hf Hf O Hf Hf O O O Hf O Hf O O O O O O O O O O O Hf Hf O O O O O O O O O O O Hf O O O Hf O Hf Hf O Hf O O Hf O Hf Hf O O Hf O O Hf O O Hf Hf O Hf O O O Hf O Hf O O Hf O O O O O O O O Dy O O Dy Ta Dy O O Ta O O Dy Dy Dy", "tags": "0100100000001111101000011001101000111101010101101010101100100110000111101112121222122222222111221122211212211212121112121222111221112121111212211111111111111111111111", "positions_angstrom": [[1.001, 0.464, 6.077], [0.608, 9.011, 9.649], [0.733, 9.462, 5.451], [10.414, 1.648, 5.736], [2.366, 9.987, 12.134], [9.079, 9.995, 8.415], [3.467, 5.588, 7.29], [7.79, 6.24, 5.089], [2.524, 7.428, 5.464], [0.857, 7.606, 7.402], [3.625, 1.691, 6.541], [9.263, 5.832, 5.672], [6.7, 6.183, 11.832], [6.585, 1.0, 13.871], [10.466, -0.04, 15.0], [4.732, 5.023, 13.965], [6.304, 1.461, 12.283], [1.061, 4.887, 7.639], [9.087, 8.063, 14.379], [0.24, 6.236, 8.032], [2.949, 3.075, 7.028], [9.174, 3.035, 7.769], [0.988, 7.881, 5.8], [6.244, 2.187, 10.857], [3.876, 4.135, 10.888], [4.939, 6.402, 5.141], [7.831, 2.153, 5.711], [7.234, 4.805, 11.196], [0.139, 6.406, 9.612], [4.55, 7.909, 7.222], [4.957, 1.626, 10.047], [6.599, 3.22, 7.769], [0.977, 0.293, 7.683], [2.572, 4.368, 7.902], [0.494, 1.464, 14.572], [0.102, 10.395, 9.005], [0.265, 7.733, 10.575], [7.145, 9.126, 10.283], [10.41, 6.859, 5.08], [5.406, 8.368, 11.929], [3.802, 6.824, 6.256], [7.596, 2.275, 9.967], [9.294, 2.764, 6.145], [7.819, 4.762, 9.646], [5.089, 1.95, 5.873], [5.565, 8.548, 10.386], [3.107, 4.069, 9.44], [7.906, 3.385, 8.746], [3.276, 3.048, 11.92], [3.947, 0.714, 7.774], [5.147, 0.709, 14.633], [9.305, 6.053, 7.296], [0.278, 1.058, 10.083], [6.349, 5.993, 7.251], [8.121, 4.026, 12.231], [10.48, 8.853, 14.865], [7.565, 9.588, 8.745], [6.233, 4.165, 5.314], [3.378, 7.618, 13.27], [6.339, 5.727, 5.645], [6.504, 0.295, 8.519], [4.958, 0.429, 8.957], [2.142, 8.484, 12.63], [2.498, 0.951, 5.63], [7.126, 8.416, 7.726], [6.422, 2.822, 6.182], [9.533, 4.225, 5.42], [5.705, 3.805, 10.974], [5.583, 7.183, 9.517], [3.981, 5.645, 11.375], [4.529, 9.57, 9.707], [5.906, 7.376, 7.956], [2.131, 0.387, 19.396], [9.114, 0.304, 19.471], [10.45, 2.545, 15.625], [9.114, 6.436, 23.122], [5.778, 5.449, 19.573], [2.11, 7.69, 21.538], [2.09, 4.23, 17.966], [2.113, -0.285, 21.732], [3.862, 9.102, 22.021], [5.612, 7.69, 21.54], [7.378, 2.759, 18.298], [0.366, 5.286, 23.545], [3.862, 2.479, 23.492], [9.113, 4.963, 21.736], [0.363, 7.726, 23.494], [5.611, 2.439, 21.536], [7.358, 2.478, 23.492], [7.362, 7.728, 23.497], [3.864, 0.039, 23.546], [2.062, 9.486, 17.877], [3.909, 4.457, 19.816], [8.992, 6.686, 17.704], [3.863, 3.851, 22.021], [0.363, 9.1, 22.024], [2.319, 1.644, 17.726], [5.606, 1.817, 17.918], [0.363, 2.477, 23.49], [7.362, 0.038, 23.551], [2.113, 2.44, 21.536], [4.276, 7.997, 16.038], [0.309, 4.136, 19.899], [3.863, 5.288, 23.548], [2.447, 6.984, 18.396], [9.112, 7.69, 21.54], [5.614, -0.286, 21.732], [5.814, 9.094, 15.464], [7.181, 9.986, 13.909], [5.612, 4.965, 21.733], [5.684, 9.589, 17.672], [7.362, 9.101, 22.026], [0.466, 9.396, 19.926], [2.114, 6.435, 23.12], [5.569, 0.378, 19.431], [7.364, 4.073, 19.939], [7.357, 8.12, 18.365], [9.112, -0.286, 21.737], [7.495, 5.352, 15.406], [5.613, 1.186, 23.12], [5.943, 4.424, 17.88], [9.112, 1.186, 23.121], [5.612, 6.436, 23.122], [7.361, 5.289, 23.546], [3.857, 1.464, 19.69], [3.809, 8.368, 17.976], [7.332, 1.374, 19.789], [0.363, 0.038, 23.546], [2.114, 1.187, 23.119], [7.473, 6.582, 19.694], [10.756, 6.587, 19.513], [1.953, 5.377, 19.52], [7.361, 3.851, 22.021], [2.088, 1.6, 14.237], [0.364, 3.851, 22.02], [3.948, 9.401, 19.792], [8.868, 1.478, 17.838], [5.328, 6.967, 18.33], [0.471, 8.178, 18.295], [2.115, 4.965, 21.729], [9.125, 5.356, 19.411], [3.859, 7.729, 23.491], [9.112, 2.44, 21.537], [3.78, 2.953, 18.051], [10.64, 8.039, 16.254], [4.137, 3.616, 16.16], [9.443, 7.922, 11.434], [9.117, 9.21, 18.222], [7.196, 9.412, 19.901], [0.364, 1.333, 19.491], [7.327, 2.205, 14.596], [1.585, 7.495, 11.474], [5.393, 5.62, 16.045], [1.11, 8.445, 13.854], [7.234, 7.984, 16.324], [1.532, 1.41, 11.791], [8.889, 6.594, 15.775], [8.927, 3.619, 14.222], [10.32, 1.922, 13.146], [6.038, 7.447, 14.174], [4.848, 6.561, 12.873], [10.052, 5.414, 15.054], [8.954, 4.093, 17.893], [3.956, 2.664, 14.29], [7.704, 8.229, 12.571], [0.312, 2.78, 17.806]]}, "notes_on_the_results": {"known_limit": "Where our DFT code holds a lanthanide's 4f shell in the core, it uses pslibrary's PAW files with an added f projector. That projector was set by agreement with VASP, so a repeat in VASP isn't wholly independent. "}, "run_times": ["melt and quench of 2 cells with the learned potential PET-MAD, 64 runs (166 atoms): 2,088 to 6,981 s each on 4 vCPUs (AMD EPYC, Intel Xeon).", "r²SCAN relaxation in our DFT code, 127 runs (166 atoms): 126 to 1,321 s each on 16 vCPUs (AMD EPYC, Intel Xeon).", "HSE06 single point in our DFT code, 4 runs (166 atoms): 553 to 970 s each on 16 vCPUs (AMD EPYC, Intel Xeon)."]}